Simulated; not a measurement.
{"formula": "ScNi5Sb", "space_group": "P4/mmm", "property": "electric field gradients and quadrupole couplings", "method": {"name": "r²SCAN", "program": "our DFT code", "known_error": "In our tests on 74 crystals, 83 quadrupole couplings of various elements lay typically 10% from the measured ones, and within 25% four times in five, though small ones can be far off."}, "notes": ["The gradients are for atoms at rest. Vzz is the tensor's principal value of largest size. A coupling is the size of eQVzz/h, for the isotope's tabulated quadrupole moment Q (Stone, IAEA, INDC(NDS)-0833, 2021). A site's number counts its element's sites in the structure's order.", "Spin–orbit coupling is left out, which can move the gradients at and beside Sb. In our tests it moved some heavy elements' by next to nothing, and Bi's in Bi₂Se₃ by over half."], "caution": "Some of these results are doubtful; see the notes after them.", "values": {"sites": {"Sc": {"Vzz_1e21_V_per_m2": 0.28, "asymmetry": 0.0, "isotope": "45Sc", "quadrupole_coupling_size_MHz": 1.48, "highest_NQR_line_MHz": 0.316}, "Ni1": {"Vzz_1e21_V_per_m2": -3.12, "asymmetry": 0.0, "isotope": "61Ni", "quadrupole_coupling_size_MHz": 12.2, "highest_NQR_line_MHz": 6.11}, "Ni2": {"Vzz_1e21_V_per_m2": 3.15, "asymmetry": 0.39, "isotope": "61Ni", "quadrupole_coupling_size_MHz": 12.3, "highest_NQR_line_MHz": 6.32}, "Sb": {"Vzz_1e21_V_per_m2": -2.0, "asymmetry": 0.0, "Vzz_axis": "along c", "isotope": "121Sb", "quadrupole_coupling_size_MHz": 26.3, "highest_NQR_line_MHz": 7.88}}}, "structure": {"cell": {"a": 3.694, "c": 7.072}, "sites": [["Sc", "1a", 0, 0, 0], ["Ni", "1c", 0.5, 0.5, 0], ["Ni", "4i", 0, 0.5, 0.2571], ["Sb", "1d", 0.5, 0.5, 0.5]], "relaxed_in": "r²SCAN", "starting_structure": "a guess, made by putting other elements into a known structure and scaling its cell"}, "ground_state": {"method": "r²SCAN", "program": "our DFT code", "energy_above_hull_meV_per_atom": 209, "magnetic_order": "none"}, "notes_on_the_results": {"notes": ["By Löwdin's projections, Sb's p orbital along the axis of Vzz holds 1.24 electrons, and the two across it 1.24 each on average. These counts move charge from anions to cations, so they compare only between sites with like neighbours, and to about 0.03 electron. In our tests an imbalance of under 0.2 electron followed the gradient poorly.", "The gradient at Ni1 and Ni2 is less sure than the known error says. In our repeats of gradients over 0.3 × 10²¹ V/m² that passed our other checks, our DFT code's and VASP's sizes differed by over a quarter at 17 of 48 sites of Ni and 12 of 44 of Ir, against 4% of all others.", "At Sc, Ni1 and Ni2, a coarser mesh of k-points may change the gradient by up to a quarter, or by 0.04 × 10²¹ V/m² where it is small."]}, "run_times": {"this_property": ["Our DFT code, r²SCAN single point with electric field gradients (7 atoms, 3,872 k-points): 16 s on 16 vCPUs (AMD EPYC).", "Our DFT code, r²SCAN single point with electric field gradients (7 atoms, 1,960 k-points): 27 s on 4 vCPUs (AMD EPYC).", "Our DFT code, r²SCAN single point (7 atoms, 968 k-points): 23 s on 4 vCPUs (AMD EPYC).", "Together these used 7.6 vCPU-minutes."]}}